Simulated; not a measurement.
{"formula": "BaMgF4", "space_group": "Cmc2_1", "property": "relaxed structure and ground state", "method": {"name": "optB86b-vdW", "program": "VASP 6.6.1", "in_general": "The crystal is relaxed with density functional theory in VASP, a plane-wave PAW code, using optB86b-vdW, a nonlocal van der Waals functional, with spin. DFT starts from a learned potential's guess (PET-MAD or PET-OMat) where that lies near the starting structure, and from the starting structure too where the guess goes far. A few collinear magnetic orders are tried wherever a moment survives, and the relaxation keeps the starting symmetry unless such an order lowers it. All this is at 0 K, for perfectly ordered crystals, without zero-point energy, spin–orbit coupling or a Hubbard U. VASP gives the energies, forces and stresses, and our own optimiser moves the atoms and the cell, with the stress corrected for the finite cutoff."}, "structure": {"cell": {"a": 4.136, "b": 14.544, "c": 5.834}, "sites": [["Ba", "4a", 0, 0.1487, 0], ["Mg", "4a", 0, 0.4142, 0.0387], ["F", "4a", 0, 0.0792, 0.5483], ["F", "4a", 0, 0.3027, 0.2346], ["F", "4a", 0, 0.3341, 0.7708], ["F", "4a", 0, 0.4734, 0.3533]], "relaxed_in": "optB86b-vdW", "starting_structure": "a measured one from the Crystallography Open Database", "before_relaxation": {"space_group": "Cmc2_1", "cell": {"a": 4.127, "b": 14.515, "c": 5.82}, "sites": [["Ba", "4a", 0, 0.1483, 0], ["Mg", "4a", 0, 0.4145, 0.0342], ["F", "4a", 0, 0.0789, 0.5434], ["F", "4a", 0, 0.3045, 0.2297], ["F", "4a", 0, 0.3347, 0.7692], ["F", "4a", 0, 0.4755, 0.345]]}}, "values": {"volume_Å3_per_atom": 14.62, "density_g_per_cm3": 4.5, "formation_energy_eV_per_atom": -3.879, "band_gap_eV": 7.1, "least_direct_gap_eV": 7.14, "magnetic_order": "none"}, "measured": ["Measured at 250 K: a = 4.127 Å, b = 14.515 Å and c = 5.820 Å (Posse et al., Acta Crystallographica B, 2009; COD 2104451). The relaxed volume is 0.7% larger. In the measured cell, the relaxed fractional coordinates put every atom within 0.04 Å of its measured place."], "notes_on_the_results": {"notes": ["Relaxed BaMgF₄: space group Cmc2_1, 12 atoms in the primitive cell, 14.62 Å³ per atom, 4.50 g/cm³", "Neighbours: Ba has 11 F at 2.61 to 3.35 Å [2 more F at 3.88 Å]. Mg has 6 F at 1.95 to 2.07 Å [MgF₆ octahedron, angles 80 to 98°]. F1 has 2 Mg at 2.07 Å (174° apart) and 3 Ba (1 at 2.82, 1 at 3.33 and 1 at 3.35 Å). F2 has 1 Mg at 1.98 Å and 3 Ba (1 at 2.63 and 2 at 2.68 Å). F3 has 1 Mg at 1.95 Å and 3 Ba (2 at 2.61 and 1 at 3.01 Å). F4 has 2 Mg at 1.96 and 2.03 Å (149° apart) and 2 Ba at 2.86 Å. The shortest Ba–Mg distance is 3.51 Å and Mg–Mg 3.84 Å.", "Formation energy: −3.879 eV per atom, from bcc Ba (space group Im-3m), hcp Mg (space group P6_3/mmc) and F₂ molecules.", "Magnetism: no moments survive from a start with parallel spins.", "Band gap (optB86b-vdW): 7.10 eV, indirect, from a point near k = (0.46, 0.03, 0) to Γ. The least direct gap is 7.14 eV, at Γ. Here k is in the reciprocal axes of the conventional cell."]}, "run_times": {"this_calculation": ["VASP, optB86b-vdW single point, 2 runs (12 atoms): 53 s (36 k-points, spin-polarised, light settings) and 88 s (144 k-points) on 16 vCPUs (Intel Xeon).", "The learned potential PET-OMat, finite-difference Hessian to precondition DFT's relaxation (12 atoms): 12 s on 4 vCPUs (AMD EPYC).", "VASP, optB86b-vdW relaxation (12 atoms, 36 k-points, 3 steps): 2.6 min on 16 vCPUs (AMD EPYC).", "VASP, optB86b-vdW single point with band energies (12 atoms, 48 k-points, bands at 118 k-points): 3.2 min on 16 vCPUs (Intel Xeon).", "Together these used 2.2 vCPU-hours."]}}